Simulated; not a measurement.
{"molecule": "SiCl2(NMe2)", "what": "The cross section and rate for the ionisation of dichloro(dimethylamido)silicon by electrons, with its polarisability, in the gas", "formula": "C2H6Cl2NSi", "ligands": {"NMe2": "dimethylamido"}, "about": "Each species is calculated as one molecule in vacuum, in its lowest form found. Molecules are chosen to fill series, and some have never been made.", "series": ["The ions of MCl2(NMe2), in the gas", "The ions of Si(NMe2)X2, in the gas", "The ions of SiCl2X, in the gas", "The ions of SiClₙ(NMe2), in the gas", "The ions of SiCl₃₋ₙ(NMe2)ₙ, in the gas", "The ions of SiCl2(NMe2)ₙ, in the gas"], "method": {"structure": "The lowest form found of the neutral, a doublet, from starts that the learned potential OrbMol-v2 proposed. It was relaxed in ωB97X-D3(BJ), in PySCF.", "cross_section": "The binary-encounter-Bethe (BEB) model of Kim and Rudd (Phys. Rev. A 50, 3954), a formula with no fitted constant, on the binding and kinetic energies of Hartree–Fock orbitals from PySCF 2.15.1. Those are in def2-TZVP. The level with the largest share (95%) of the orbital that ωB97X-D3(BJ)'s ion lacks is moved to ωB97M-V's vertical ionisation energy, as is any that lies above that, and the others keep Hartree–Fock's energies, which are often too deep. The rates depend strongly on those levels, so they're rougher than the peak. It's the total over all the ions that a collision gives, but leaves out excitation followed by autoionisation. Orbitals of like energies are listed together. Atoms beyond Ne have that basis uncontracted, and SBKJC core potentials, after Huo and Kim (Chem. Phys. Lett. 319, 576). Ionisation from those cores is left out.", "on_G₀W₀'s_levels": "The same sum, on ωB97X-D3(BJ)'s orbitals in that basis, with their binding energies from PySCF's G₀W₀ (density-fitted, by analytic continuation), and with no level moved. Each estimates a band of the photoelectron spectrum, without spin–orbit coupling, though beyond about 20 eV a real band often breaks up into satellites. Levels that DFT puts deeper than 40 eV only keep DFT's energies, and are marked so. A level's make-up is Löwdin's, in the free atoms' orbitals. Each spin has levels of its own, which only roughly stand for the ion's multiplets.", "dipole_and_polarisability": "ωB97M-V without its VV10 term, in PySCF, with all electrons in x2c-TZVPPall and diffuse functions. The polarisability is the electronic part alone, from the dipole in small static fields."}, "checks_against_measurements": ["On 13 measured peak cross sections of main-group molecules (etchants, CO2 and halides of Si, Ga, Ge and Sn), BEB on Hartree–Fock's levels is off by a mean of 1.54 Å² (20.6%), and it misses the limits that were set beforehand (20% in values, 50% in their differences, and 85% of those with the right sign). Its mean signed error is -9.8%, and its largest is 3.71 Å². Its differences between related molecules are 38% off, and 10 of the 11 that are clearly not zero have the right sign. On those 13, BEB on G₀W₀'s levels is off by 22.7%, and misses the limits too. On 7 more (alcohols, oxides of nitrogen and C2H2), which are too few to judge, the two are off by 12.5% and 20.6%, or 16.1% and 19.5% with a rough value for SiMe4.", "The rates, and the cross sections away from the peak, aren't checked.", "On 240 measured photoelectron bands up to 20 eV, of 50 small closed-shell molecules with no metal (matched in order), G₀W₀ is off by a mean of 0.24 eV (1.6%) and at most 1.0 eV, which passes the limit of 3% that was set beforehand. On 58 measured first bands of closed shells, many with heavy atoms, G₀W₀ is off by a mean of 0.15 eV (1.3%) and at most 0.5 eV, which passes the limit of 3% that was set beforehand. Radicals' aren't checked.", "On 16 measured polarisabilities (of hydrides, halides, three metallocenes and OsO4), ωB97M-V is off by a mean of 0.31 Å³ (3.6%), which passes the limit of 6% that was set beforehand, as do its trends. It had no case like this one, so this counts as unchecked."], "vertical_ionisation_energy_eV": {"ωB97M-V": 7.69, "PBE0-D3(BJ)": 7.77, "r²SCAN-D4": 7.7, "B2GP-PLYP-D3(BJ)": 7.68, "CCSD(T)": 7.66}, "Hartree–Fock_orbitals_[binding_eV,kinetic_eV,electrons]": [[9.0, 27.9, 1, "moved to the ionisation energy"], [10.3, 38.1, 1], [11.2, 34.6, 1], [12.3, 24.9, 2], [12.7, 23.5, 2], [13.1, 24.7, 2], [13.4, 21.3, 1], [14.0, 20.3, 1], [14.2, 32.2, 2], [14.4, 23.9, 1], [14.6, 33.3, 2], [14.8, 24.6, 1], [15.2, 27.7, 2], [16.6, 21.7, 1], [17.1, 32.9, 2], [17.2, 22.3, 1], [17.5, 26.5, 2], [19.0, 28.1, 1], [19.4, 26.7, 1], [23.9, 36.6, 2], [26.4, 37.0, 2], [29.6, 14.8, 2], [30.2, 14.4, 2], [33.3, 45.5, 2], [306.5, 435.9, 4], [423.6, 601.8, 2]], "BEB_cross_section_Å²": {"8 eV": 0.0408, "10 eV": 0.317, "12 eV": 0.701, "15 eV": 2.07, "20 eV": 5.71, "30 eV": 11.0, "50 eV": 15.4, "70 eV": 16.3, "100 eV": 15.8, "200 eV": 12.3, "500 eV": 7.14, "1000 eV": 4.3}, "its_peak": {"eV": 72, "Å²": 16.3}, "BEB_rate_coefficient_for_Maxwellian_electrons_m³_per_s": {"kT = 2 eV": {"value": 4.8e-16, "with_the_methods'_highest_and_lowest_ionisation_energies": [4.6e-16, 4.9e-16]}, "kT = 3 eV": {"value": 3.4e-15, "with_the_methods'_highest_and_lowest_ionisation_energies": [3.3e-15, 3.4e-15]}, "kT = 5 eV": {"value": 2.1e-14, "with_the_methods'_highest_and_lowest_ionisation_energies": [2.1e-14, 2.1e-14]}, "kT = 10 eV": {"value": 1.1e-13, "with_the_methods'_highest_and_lowest_ionisation_energies": [1.1e-13, 1.1e-13]}}, "on_G₀W₀'s_levels": {"G₀W₀_levels_[binding_eV,kinetic_eV,electrons,make-up]": [[8.1, 28.1, 1, "26% Si 3p, 23% N 2p"], [9.5, 38.2, 1, "60% N 2p"], [10.2, 35.8, 1, "47% N 2p"], [11.7, 25.2, 2, "96% Cl 3p"], [12.0, 23.8, 2, "98% Cl 3p"], [12.3, 25.2, 2, "88% Cl 3p"], [12.7, 20.9, 1, "83% Cl 3p"], [13.0, 20.2, 1, "73% Cl 3p"], [13.4, 32.8, 2, "30% C 2p, 22% N 2p"], [13.8, 26.0, 2, "62% Cl 3p"], [13.8, 31.5, 1, "32% Cl 3p, 31% C 2p"], [13.8, 32.4, 1, "50% C 2p, 32% H 1s"], [14.5, 28.3, 2, "59% C 2p, 37% H 1s"], [15.8, 22.4, 2, "40% Cl 3p, 23% C 2p"], [16.0, 33.9, 2, "42% C 2p, 28% N 2p"], [16.2, 26.6, 2, "49% C 2p, 23% H 1s"], [17.7, 27.9, 2, "24% C 2p, 24% N 2p"], [21.3, 37.1, 2, "26% H 1s, 24% C 2s"], [23.5, 38.2, 2, "47% C 2s, 31% H 1s"], [25.0, 15.0, 2, "85% Cl 3s"], [25.6, 14.7, 2, "78% Cl 3s"], [28.5, 45.9, 2, "46% N 2s, 22% C 2s"], [280.5, 435.5, 4, "99% C 1s", "DFT's"], [392.6, 601.4, 2, "100% N 1s", "DFT's"]], "BEB_cross_section_Å²": {"10 eV": 0.264, "12 eV": 0.781, "15 eV": 2.75, "20 eV": 6.98, "30 eV": 12.9, "50 eV": 17.5, "70 eV": 18.3, "100 eV": 17.5, "200 eV": 13.6, "500 eV": 7.79, "1000 eV": 4.68}, "its_peak": {"eV": 70, "Å²": 18.3}, "BEB_rate_coefficient_for_Maxwellian_electrons_m³_per_s": {"kT = 2 eV": 5.3e-16, "kT = 3 eV": 4e-15, "kT = 5 eV": 2.5e-14, "kT = 10 eV": 1.3e-13}, "agreement": "Its first level, at 8.09 eV, is 5% above ωB97M-V's vertical ionisation energy. Its peak is 12% above that on Hartree–Fock's levels, and its rate at kT = 3 eV is 19% above theirs."}, "in_ωB97M-V": {"dipole_moment_D": 2.92, "mean_polarisability_Å³": 13.8}, "atoms_in_ωB97X-D3(BJ)_Å": "Si 0.000 0.000 0.000; Cl -0.899 1.835 -0.297; Cl -0.911 -0.931 1.602; C 2.447 1.281 -0.265; N 1.642 0.260 0.389; C 2.439 -0.725 1.105; H 3.148 0.837 -0.982; H 1.812 1.993 -0.792; H 3.026 1.831 0.485; H 3.140 -1.235 0.432; H 1.799 -1.472 1.573; H 3.018 -0.231 1.892", "run_times": ["ωB97X-D3(BJ) relaxations of a neutral species, with its vibrations, and its single points in four functionals and with spin–orbit coupling, and its ions at that structure, its Hartree–Fock orbitals and its dipole in small fields, in PySCF (12 atoms): 639 s on 8 vCPUs (AMD EPYC).", "ωB97X-D3(BJ) single points of a neutral and its cation, with the neutral's Hartree–Fock orbitals and G0W0 levels, in PySCF (12 atoms): 141 s on 4 vCPUs (Intel Xeon)."]}